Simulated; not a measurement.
{"material": "amorphous Ga₂O₃", "defect": "Sn in place of Ga", "method": "These results are calculated by density functional theory, in the hybrid HSE06 unless a key names another functional. The film is modelled by 6 periodic cells, with no surface, which were chosen from 8 for a low energy and a wide gap. First the learned potential PET-MAD-S 1.6 quenched them from the melt at about 50 K/ps, with springs to keep hot anions from pairing. r²SCAN then aged each by keeping whichever of over 100 local disturbances lowered it, and r²SCAN+rVV10 relaxed it to zero stress. Plain r²SCAN then relaxed its atoms once more. Each site is a random Ga atom of a cell. The film only relaxes about the defect, and isn't melted or annealed with it, so an impurity that was there during growth may be bonded otherwise. Our plane-wave PAW DFT code relaxed each charge at fixed volume and spin, first in r²SCAN (500 eV) from distorted starts and from the neighbouring charges' structures, and then in HSE06 (450 eV) from the best of those, at the k-point (¼, ¼, ¼), with Γ too for the band edges. Spin–orbit coupling and zero-point motion are left out. Charged cells have Kumagai and Oba's correction, and vertical levels that of Gake et al., both in our own code, with the film's dielectric constants from perturbation theory in r²SCAN, at Γ in one to three of its cells.", "known_error": "In our tests, mostly on vacancies, H and main-group guests in oxides and nitrides, a site's thermodynamic level in HSE06 moved by 0.05 eV in VASP at the same structures (root mean square), by 0.2 in a cell four times as large, and by 0.2 with 60% more starts, which moved a mean of six sites by 0.1. Most hardly moved, and a few by 1 eV or more. Those starts moved HSE06's vertical levels by 0.4 eV, and formation energies in both HSE06 and r²SCAN by 0.2, apart from two sites in Si₃N₄. Where we compared them, HSE06's gaps of such cells lay from about 1.5 eV under measured ones (SiO₂ and AlN) to about 1 over (Nb₂O₅), so whether a level near an edge is in a real film's gap isn't settled.", "check_against_measurements": "In HSE06, eleven vertical levels in amorphous oxides were 0.9 eV from measured absorption, photoemission and detrapping energies (root mean square), which misses our bar of 0.6, though an absorption also has the attraction that these leave out. The error in a change was 1.2 eV, against 2.1 for predicting none. HSE06's thermodynamic levels in two silicate glasses failed against redox potentials in melts: under 80% of pairs were in order, and changes were worse than predicting none. A melt compensates each charge and these cells don't, and the errors follow the defect's charge, by about 1 eV for each unit.", "definitions": "A level is the Fermi level at which two relaxed charges are equal in energy, whatever barrier lies between them. A vertical level keeps the atoms of its first charge, and has no attraction between electron and hole. Each method's edges are its own highest filled and lowest empty levels of the same cell with nothing added. They can be tail states, and they and the film's own traps can lie on the miscoordinated atoms that a fast quench leaves. U is the level at which a charge gains an electron less that at which it loses one. It is given only at sites where every carrier is on or beside the defect, and the spin on the Sn changes in both steps with no bond between anions made or broken, so its mean needn't be the difference of the mean levels. A carrier counts as spread if under about half of it lies in a sphere of 15 atoms' volume. So small a cell can't hold a shallow, hydrogen-like state. A state with no unpaired electron is spin-restricted. Each method has its own state of each charge, which is the lowest that it found, except that one with a spread carrier has to be 0.7 eV lower to count, and one with a carrier trapped elsewhere 0.5 eV. Charges that weren't tried can be lower, as the film itself can trap further carriers. A bond is any contact within 0.45 Å of the covalent radii's sum that no third atom bridges at over 80°. Formation energies have the Fermi level at the method's own valence edge, and exchange atoms with grey Sn and α-Ga. They leave out what the glass itself gained, where undoing the defect shows a gain. If the Sn held all the change, its formal valence would be the charge plus 3. An atom's spin or share is that in its Voronoi cell.", "charges_tried": ["+1", "0", "−1"], "site": "4 of 6", "place_angstrom": [1.12, 9.18, 5.79], "bonds_of_the_Ga_that_was_there_in_r2scan": "O at 1.86, O at 1.86, O at 1.96, O at 2.00, O at 2.00 Å", "the_host_cells_atoms_by_number_of_bonds_in_r2scan": {"Ga": {"4": 15, "5": 23, "6": 4}, "O": {"3": 53, "4": 10}}, "structure_before_relaxing_made_from_the_r2scan_host": {"lattice_angstrom": [[10.569, -0.073, -0.268], [-0.071, 10.594, 0.08], [-0.266, 0.076, 10.57]], "positions_angstrom": {"Ga1": [5.75, 8.42, 4.75], "Ga2": [0.6, 3.63, 4.98], "Ga3": [1.84, 9.27, 3.07], "Ga4": [3.6, 7.51, 6.93], "Ga5": [6.19, 9.57, 7.2], "Ga6": [1.08, 9.78, 0.24], "Ga7": [9.38, 9.26, 2.07], "Ga8": [5.06, 2.81, 3.34], "Ga9": [3.12, 1.49, 0.92], "Ga10": [7.86, 6.61, 6.37], "Ga11": [5.91, 2.19, 6.37], "Ga12": [7.28, 0.48, 4.23], "Ga13": [10.01, 6.97, 4.43], "Ga14": [1.47, 3.83, 9.96], "Ga15": [7.93, 7.07, 0.19], "Ga16": [7.8, 3.69, 4.24], "Ga17": [5.35, 0.47, 9.79], "Ga18": [3.54, 5.74, 9.87], "Ga19": [9.54, 4.31, 1.7], "Ga20": [6.12, 4.52, 1.06], "Ga21": [9.98, 2.07, 9.99], "Ga22": [9.15, 9.82, 6.56], "Ga23": [0.94, 1.61, 7.55], "Ga24": [0.95, 8.21, 8.66], "Ga25": [3.84, 2.69, 8.31], "Ga26": [8.58, 10.05, 9.67], "Ga27": [7.16, 2.46, 9.34], "Ga28": [0.76, 6.53, 0.89], "Ga29": [4.34, 7.13, 2.34], "Ga30": [9.33, 5.62, 9.03], "Ga31": [4.71, 10.16, 2.38], "Ga32": [2.49, 4.43, 2.23], "Ga33": [7.83, 1.65, 1.48], "Ga34": [2.11, 6.01, 4.49], "Ga35": [7.45, 6.41, 3.06], "Ga36": [10.12, 1.03, 3.78], "Ga37": [4.97, 4.96, 5.73], "Ga38": [6.31, 5.44, 8.51], "Ga39": [8.95, 3.47, 7.28], "Ga40": [2.84, 1.27, 5.24], "Ga41": [4.0, 8.6, 9.93], "O42": [0.43, -0.04, 6.88], "O43": [8.92, 7.64, 2.99], "O44": [-0.41, 0.32, 0.46], "O45": [7.54, 6.81, 8.97], "O46": [5.89, 4.25, 4.35], "O47": [6.12, 6.02, 6.78], "O48": [4.56, 4.07, 2.01], "O49": [2.29, 5.37, 0.38], "O50": [9.59, 3.0, 3.75], "O51": [5.73, 6.98, 3.63], "O52": [3.86, 1.63, 9.93], "O53": [7.19, 0.71, 10.33], "O54": [4.38, 1.34, 2.3], "O55": [2.17, 10.56, 1.52], "O56": [2.04, 2.95, 1.13], "O57": [0.43, 5.53, 5.16], "O58": [4.7, 8.76, 6.19], "O59": [2.31, 4.08, 4.12], "O60": [7.86, 4.58, 2.51], "O61": [4.3, 7.1, 0.54], "O62": [6.68, 6.37, 1.3], "O63": [6.91, 2.1, 3.29], "O64": [10.26, 9.3, 9.02], "O65": [3.53, 6.12, 5.72], "O66": [3.68, 8.76, 2.95], "O67": [2.22, 9.07, 9.74], "O68": [0.75, 8.31, 1.51], "O69": [6.37, 0.44, 5.93], "O70": [5.17, 9.58, 8.74], "O71": [8.52, 0.3, 2.54], "O72": [7.92, 9.82, 7.95], "O73": [8.43, 8.77, 0.51], "O74": [5.74, 1.76, 8.3], "O75": [0.14, 10.06, 3.44], "O76": [9.33, 5.82, 0.39], "O77": [2.75, 1.69, 7.1], "O78": [1.07, 1.89, 9.39], "O79": [8.8, 1.91, 8.52], "O80": [5.22, 4.94, 9.88], "O81": [4.89, 3.67, 7.04], "O82": [0.3, 6.75, 9.53], "O83": [6.77, 2.88, 0.52], "O84": [4.49, 2.01, 4.93], "O85": [3.97, 7.07, 8.64], "O86": [7.25, 8.35, 5.93], "O87": [0.05, 3.09, 6.8], "O88": [1.87, 8.08, 7.09], "O89": [2.86, 4.19, 8.85], "O90": [5.04, 9.78, 0.63], "O91": [2.44, 10.11, 4.85], "O92": [8.91, 0.4, 5.08], "O93": [0.57, 5.19, 2.26], "O94": [6.11, 9.78, 3.55], "O95": [9.38, 2.64, 0.97], "O96": [9.92, 8.24, 5.85], "O97": [7.6, 4.12, 8.68], "O98": [9.11, 5.48, 7.18], "O99": [8.26, 5.86, 4.7], "O100": [1.15, 1.82, 4.69], "O101": [10.25, 3.99, 9.39], "O102": [7.62, 3.04, 6.01], "O103": [1.25, 7.81, 4.33], "O104": [2.91, 6.18, 2.83], "Sn105": [1.12, 9.18, 5.79]}}, "gap_in_hse06_ev": 3.67, "gap_in_r2scan_ev": 2.52, "levels": [{"charges": "+1/0", "above_valence_edge_in_hse06_ev": 3.79, "below_conduction_edge_in_hse06_ev": -0.12, "above_valence_edge_in_r2scan_ev": 2.85, "notes_on_hse06": ["Here it lies above the conduction edge, so charge 0 is at best metastable."]}, {"charges": "0/−1", "above_valence_edge_in_hse06_ev": 2.46, "below_conduction_edge_in_hse06_ev": 1.21, "above_valence_edge_in_r2scan_ev": 1.75}, {"charges": "+1/−1", "above_valence_edge_in_hse06_ev": 3.13, "below_conduction_edge_in_hse06_ev": 0.55, "above_valence_edge_in_r2scan_ev": 2.3}], "vertical_levels": [{"from_charge": "0", "to_charge": "+1", "above_valence_edge_in_hse06_ev": 0.98, "below_conduction_edge_in_hse06_ev": 2.69}, {"from_charge": "0", "to_charge": "−1", "above_valence_edge_in_hse06_ev": 3.65, "below_conduction_edge_in_hse06_ev": 0.02}, {"from_charge": "−1", "to_charge": "0", "above_valence_edge_in_hse06_ev": 1.17, "below_conduction_edge_in_hse06_ev": 2.5}], "u_by_charge_in_hse06_ev": {"0": -1.33}, "states_in_hse06": [{"charge": "+1", "unpaired_electrons": 0, "lowest_of_the_charges_tried_at_fermi_levels": "below 3.13 eV", "formation_energy_in_r2scan_ev": -0.55, "correction_included_in_hse06_ev": 0.28, "bonds_of_the_added_Sn": "O at 1.96, O at 2.01, O at 2.04, O at 2.06, O at 2.06, O at 2.32 Å", "unpaired_electrons_tried_in_either_method": [0], "starts": {"HSE06": 1, "r²SCAN": 8}, "largest_force_ev_per_angstrom": 0.02, "relaxed_positions_of_atoms_that_moved_over_0.15_angstrom": {"Ga3": [1.86, 9.21, 2.89], "O75": [0.2, 9.98, 3.61], "O91": [2.61, 10.19, 4.81], "Sn105": [1.09, 9.28, 5.63]}}, {"charge": "0", "unpaired_electrons": 1, "carriers": "on or beside the defect", "formation_energy_in_r2scan_ev": 2.3, "bonds_of_the_added_Sn": "O at 2.00, O at 2.10, O at 2.11, O at 2.29, O at 2.43 Å", "atoms_with_most_spin": [{"atom": "Sn105", "spin": 0.46}, {"atom": "O77", "spin": 0.12, "from_the_added_atom_angstrom": 2.4, "bonds": "Ga at 1.92, Ga at 1.99, Ga at 2.04, Sn at 2.43 Å"}], "unpaired_electrons_tried_in_either_method": [1], "starts": {"HSE06": 1, "r²SCAN": 12}, "largest_force_ev_per_angstrom": 0.017, "relaxed_positions_of_atoms_that_moved_over_0.15_angstrom": {"Ga1": [5.48, 8.51, 4.72], "Ga2": [0.37, 3.73, 4.95], "Ga3": [1.99, 9.38, 3.45], "Ga4": [3.48, 7.32, 6.96], "Ga6": [1.19, 9.74, 0.41], "Ga7": [9.5, 9.09, 2.01], "Ga8": [5.18, 2.81, 3.26], "Ga10": [7.92, 6.75, 6.32], "Ga13": [10.17, 7.18, 4.52], "Ga16": [7.74, 3.91, 4.29], "Ga19": [9.5, 4.23, 1.85], "Ga22": [9.35, 9.69, 6.79], "Ga23": [0.84, 1.83, 7.5], "Ga36": [10.09, 0.67, 3.85], "Ga40": [2.68, 2.0, 4.88], "O42": [0.58, 0.11, 6.87], "O44": [-0.26, 0.24, 0.23], "O50": [9.43, 3.41, 3.65], "O55": [2.32, 10.52, 1.61], "O58": [4.26, 8.76, 6.11], "O59": [2.26, 3.81, 4.15], "O60": [7.69, 4.64, 2.38], "O61": [4.14, 7.17, 0.59], "O62": [6.6, 6.56, 1.35], "O64": [9.99, 9.15, 8.56], "O65": [3.47, 5.94, 5.79], "O67": [2.08, 9.13, 9.69], "O68": [0.57, 8.24, 1.36], "O69": [6.2, 0.44, 5.87], "O70": [5.04, 9.6, 8.66], "O72": [7.83, 10.0, 7.93], "O75": [0.24, 9.95, 3.33], "O77": [2.66, 1.91, 6.92], "O84": [4.51, 2.19, 4.86], "O86": [6.86, 8.37, 5.98], "O87": [-0.08, 3.23, 6.76], "O91": [2.6, 10.63, 4.75], "O92": [8.9, 0.16, 5.17], "O96": [9.46, 7.94, 6.05], "O100": [0.81, 1.89, 4.65], "O104": [3.02, 6.02, 2.94], "Sn105": [2.5, 10.1, 6.69]}}, {"charge": "−1", "unpaired_electrons": 0, "carriers": "on or beside the defect", "lowest_of_the_charges_tried_at_fermi_levels": "above 3.13 eV", "formation_energy_in_r2scan_ev": 4.05, "correction_included_in_hse06_ev": -0.11, "bonds_of_the_added_Sn": "O at 2.10, O at 2.23, O at 2.27, O at 2.36 Å", "unpaired_electrons_tried_in_either_method": [0, 2], "starts": {"HSE06": 1, "r²SCAN": 31}, "largest_force_ev_per_angstrom": 0.039, "relaxed_positions_of_atoms_that_moved_over_0.15_angstrom": {"Ga1": [5.5, 8.53, 4.71], "Ga2": [0.34, 3.66, 4.93], "Ga3": [1.99, 9.27, 3.78], "Ga4": [3.46, 7.28, 6.95], "Ga6": [1.28, 9.74, 0.45], "Ga7": [9.57, 9.04, 2.0], "Ga8": [5.19, 2.81, 3.26], "Ga9": [3.27, 1.61, 0.77], "Ga13": [10.13, 7.06, 4.55], "Ga16": [7.73, 3.89, 4.28], "Ga19": [9.51, 4.22, 1.84], "Ga22": [9.42, 9.67, 6.78], "Ga23": [0.78, 1.83, 7.49], "Ga25": [3.65, 2.85, 8.22], "Ga31": [4.53, 10.2, 2.28], "Ga36": [10.12, 0.6, 3.84], "Ga39": [8.79, 3.51, 7.26], "Ga40": [2.68, 1.97, 4.91], "O42": [0.56, 0.13, 6.86], "O44": [-0.17, 0.23, 0.21], "O50": [9.41, 3.4, 3.63], "O52": [3.92, 1.72, 9.72], "O54": [4.49, 1.43, 2.17], "O55": [2.47, 10.64, 1.47], "O58": [4.26, 8.64, 6.03], "O59": [2.26, 3.82, 4.12], "O60": [7.69, 4.63, 2.38], "O62": [6.64, 6.54, 1.32], "O64": [10.02, 9.11, 8.57], "O65": [3.45, 5.82, 5.86], "O68": [0.58, 8.24, 1.35], "O69": [6.2, 0.37, 5.82], "O71": [8.69, 0.2, 2.55], "O72": [7.91, 10.01, 7.91], "O74": [5.99, 1.61, 8.24], "O75": [0.33, 9.91, 3.32], "O77": [2.51, 2.22, 6.84], "O78": [1.15, 2.07, 9.29], "O84": [4.51, 2.2, 4.88], "O86": [6.89, 8.35, 5.96], "O87": [-0.16, 3.18, 6.71], "O89": [2.85, 4.37, 8.86], "O91": [2.62, 10.61, 4.89], "O92": [8.89, 0.1, 5.12], "O94": [5.99, 9.82, 3.46], "O96": [9.47, 7.9, 6.06], "O100": [0.82, 1.87, 4.53], "O103": [1.34, 7.68, 4.42], "O104": [3.03, 6.02, 2.98], "Sn105": [2.69, 10.15, 6.94]}}]}